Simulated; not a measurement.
{"reaction": "[SiO₂(OH)₂]²⁻ + C₃H₄O₄ ⇌ [Si(C₃H₂O₄)(OH)₄]²⁻", "what": "Exchange of hydroxide, oxide or water for C₃H₄O₄, to give Si(IV) with 1 × malonate, at a net charge of −2", "ligand": {"name": "malonate", "as_a_neutral_molecule": "C₃H₄O₄", "SMILES_without_its_movable_protons,_and_with_its_donors_numbered": "[O-:1]C(=[O:2])CC([O-:3])=[O:4]"}, "about": "An equilibrium in water at 25 °C and infinite dilution, of the sort that decides what wet etches, cleans and polishes dissolve and keep in solution. A complex here has one central atom, and is given in its lowest form found, with whatever number of bound waters that has. Ions and ligands are crossed to fill series, so many of these species would really precipitate, polymerise or react further, or form too slowly to be seen, and none of that is considered.", "series": ["Exchange of hydroxide, oxide or water for C₃H₄O₄, to give M(IV) with 1 × malonate, at a net charge of −2", "Exchange of hydroxide, oxide or water for L, with a charge of 0, to give Si(IV) with 1 × L, at a net charge of −2", "Exchange of hydroxide, oxide or water for C₃H₄O₄, to give Si(IV) with n × malonate, at a net charge of −2", "Exchange of hydroxide, oxide or water for C₃H₄O₄, to give Si(IV) with 1 × malonate, at a net charge of q"], "method": {"solvent": "There are two models of the water, both inside a continuum. The fuller one gives each solute 12 explicit outer waters, beyond any that are bound to its centre. The other has no outer waters. The continuum has no hydrogen bonds, and hydrates small or highly charged ions too weakly, so without outer waters a reaction that neutralises charge is often too favourable by many powers of ten.", "structures": "The learned potential OrbMol-v2, with a cheap continuum and corrections from DFT, searched the number of bound waters, the donors, the protons' places, the shape and the conformation. The lowest forms were then relaxed in B3LYP-D4 by PySCF, in C-PCM water with SMD's radii, with def2-SVP on H to F, def2-TZVP on heavier atoms (less the main groups' f functions), and diffuse functions on N, chalcogens and halogens. They were ranked by their free energy in ωB97M-V, the main method, less 8 kJ/mol for each bound water, which is our estimate of its gain from outer waters. The lowest was given outer waters, as were any close second and any likely form with one or two more bound waters, which may last only among outer ones. The lowest of those was then taken, by that method and the potential's vibrations, or by DFT's own where those were in doubt. It's used in every method. The model with no outer waters uses the form from which that cluster was begun, which needn't be its own lowest. Except under its clusters, a species is described below as it is with no outer waters.", "outer_waters": "The learned potential searched about 250 arrangements of the outer waters on that form, and B3LYP-D4 relaxed the whole of the likeliest cluster in which the solute keeps its protons and ligands. Its vibrations are from one-sided differences of DFT's forces, less the potential's estimate of their anharmonic error. A solute X has the chemical potential of X(H₂O)₁₂, less that of (H₂O)₁₂ at a twelfth of the liquid's concentration. One minimum so stands for the liquid's many arrangements. Bound waters may come off as it relaxes, which leaves more than 12 outer ones, and those further ones are subtracted at water's own chemical potential. The solute's conformation isn't searched again among the waters, so it may keep an inner hydrogen bond that they would really open. A free ligand, or an ion with only water's ligands, usually has the mean of two or three independent searches. Any CCSD(T) value with outer waters is ωB97M-V's, plus what CCSD(T) changes in the reaction without them, in which each proton is for this counted as H₃O⁺ less H₂O. There is none if a species has another form among the waters.", "free_energies": "All methods share the terms for nuclear motion: a rigid rotor with B3LYP-D4's unscaled harmonic vibrations, from differences of its forces, with Grimme's free-rotor entropy for modes under about 100 cm⁻¹. Small imaginary wavenumbers, which waters' nearly free turns often give, count as real. The terms include the spin's multiplicity and the symmetry number, which for a complex and its clusters is that of its donors on the nearest ideal polyhedron, halved if it's chiral and its ligand isn't. A linear complex has the whole molecule's, if that is larger. Other forms, conformers and orbital degeneracy aren't counted. Solutes are at 1 mol/L, and water is the pure liquid.", "open_forms": "Where one of the free ligand's lowest forms was closed by a hydrogen bond from an acidic OH, its open conformers were searched too, and the lowest was also given outer waters, unless it lay far higher.", "energies": "Final energies are single points by PySCF, in the def2-TZVPD basis with density fitting, in SMD's continuum of water at 25 °C, with SMD18's radii for Br and I and at least 2 Å for each metal. Elements past Kr have def2's scalar-relativistic core potentials, and there is no other relativity, no spin–orbit coupling and no counterpoise correction. The second continuum is C-PCM, with 1.2 times the van der Waals radii (1.32 Å for H, and at least 2.4 Å for metals) and no surface tensions. The values in a vacuum are on the same structures. There most ions with two or more negative charges don't bind their last electrons, which only the basis holds in. CCSD(T) is a composite estimate of its basis limit in a vacuum, with ωB97M-V's solvation energy added: Hartree–Fock in quadruple zeta, MP2's correlation extrapolated from triple and quadruple zeta (both by PySCF), and Psi4's DLPNO-CCSD(T) less its local MP2 in triple zeta, with its normal cut-offs, but for a tight one on pairs and looser ones on triples. The bases are jun-cc-pV(n+d)Z for H, B to F and Al to Cl, cc-pwCVnZ for the d block, and aug-cc-pwCVnZ less its highest diffuse shell for the heavier p block, with core potentials from Cu on. The d block's outer cores and the heavier p block's d shells are correlated, and other cores are frozen. On 14 small reactions of ours, the local approximation was 0.014 eV (0.6% of their mean size) from canonical CCSD(T) on average, and at most 0.04 eV (3%), and bound every complex a little too weakly.", "water": "With outer waters, a water molecule's chemical potential is the step from (H₂O)₁₂ to (H₂O)₁₃, by the means of about 16 searches of each. Without them, it's that of one molecule in the continuum, at 55.34 mol/L.", "properties": "Charges, spins and Wiberg's bond orders are of ωB97M-V's orbitals in SMD, in intrinsic atomic orbitals that are built on the free atoms' Hartree–Fock orbitals. The frontier levels are that calculation's too, where the lowest empty one is often a diffuse state, and the dipole is about the centre of mass.", "tests": "Of 464 species that were searched again with twice the starts, 13 came out over 14 kJ/mol lower with outer waters, which is 2.5 powers of ten in a constant, and 13 as much higher. The largest fall was 25 kJ/mol. Of 925 searches of outer waters on ions that had several, 1 ended over 25 kJ/mol above their middle one, or the lower of two. Such a stray is left out, but wouldn't be noticed in a complex with a ligand, which nearly always has only one. In 189 reactions with no outer waters, ωB97M-V/def2-QZVPPD was 2.9 kJ/mol from the main method on average (4.2% of their free energies' mean size). In 189 reactions with no outer waters, ωB97M-V by Psi4 was 0.9 kJ/mol from the main method on average (1.3% of their free energies' mean size).", "runs": "The runs below include those on rival forms, whose warnings needn't apply to the forms that are used."}, "doubts": ["Some of these results are doubtful; see the notes after them."], "results": [{"model": "with 12 outer waters", "equation": "[SiO₂(OH)₂]²⁻ + C₃H₄O₄ ⇌ [Si(C₃H₂O₄)(OH)₄]²⁻", "known_error": "We found too few measured constants of this sort to check it. As a rough guide, this is the check of our binding constants. Against 553 binding constants that were measured, or follow from measured constants, ωB97M-V's values with 12 outer waters were 2.5 powers of ten off on average (50% of their mean size), with a mean error of +1.8.", "scatter": "Independent searches of one solute's outer waters scatter by about 6 kJ/mol, which here is a standard deviation of about 1.3 in the value.", "log₁₀ K of exchange": {"ωB97M-V": 6.2, "PBE0-D3(BJ)": 3.3, "r²SCAN-D4": 2.6, "CCSD(T)": 5.7}, "agreement": "The 4 methods agree in sign, and span 3.6, or 58% of ωB97M-V's value. They share the structures and the model of the water, whose errors aren't in that spread."}, {"model": "with no outer waters", "equation": "[SiO₂(OH)₂]²⁻ + C₃H₄O₄ ⇌ [Si(C₃H₂O₄)(OH)₄]²⁻", "known_error": "We found too few measured constants of this sort to check it. As a rough guide, this is the check of our binding constants. Against 553 binding constants that were measured, or follow from measured constants, ωB97M-V's values with no outer waters were 9.3 powers of ten off on average (185% of their mean size), with a mean error of +9.3.", "log₁₀ K of exchange": {"ωB97M-V": 20.5, "PBE0-D3(BJ)": 21.1, "r²SCAN-D4": 22.1, "LC-ωPBE-D3(BJ)": 20.4, "CCSD(T)": 20.0}, "agreement": "The 5 methods agree in sign, and span 2.1, or 10% of ωB97M-V's value. They share the structures and the model of the water, whose errors aren't in that spread.", "in_another_continuum": {"ωB97M-V in C-PCM": 26.8}}], "free_energy's_parts_kJ_per_mol": {"ωB97M-V energy in a vacuum": -471.3, "ωB97M-V SMD solvation": 297.7, "B3LYP-D4 nuclear motion, with spin and symmetry": 56.6, "total with no outer waters": -117.0, "ωB97M-V change to the model with outer waters": 81.8, "total with 12 outer waters": -35.1}, "species": [{"species": "[SiO₂(OH)₂]²⁻", "spin": "singlet", "coordination_number": 4, "shape": "tetrahedral", "bonds_to_the_centre": [{"donor": "O", "B3LYP-D4_lengths_Å": [1.593, 1.598], "ωB97M-V_bond_orders": [1.0, 1.0]}, {"donor": "OH", "B3LYP-D4_lengths_Å": [1.719, 1.719], "ωB97M-V_bond_orders": [0.59, 0.59]}], "ωB97M-V_charges_e": {"Si": 1.77, "OH, on average": -0.59, "O, on average": -1.3}, "most_positive_proton": {"on": "O", "ωB97M-V_charge_e": 0.391, "B3LYP-D4_bond_length_Å": 0.967}, "ωB97M-V_levels_eV": {"highest filled": -8.659, "lowest empty": 0.927}, "ωB97M-V_dipole_D": 7.81, "ωB97M-V_SMD_solvation_energy_kJ_per_mol": -1032.9, "CCSD_T1_diagnostic": 0.0175, "B3LYP-D4_zero_point_energy_kJ_per_mol": 88.7, "symmetry_number": 2, "searched": {"relaxations by the learned potential": 264, "constitutions ranked by DFT": 9, "forms that DFT began to relax": 7}, "its_clusters_with_outer_waters": [{"hydrogen_bonds_given_to_the_outer_waters": 2, "hydrogen_bonds_taken_from_them": 8, "ωB97M-V_charge_on_them_e": -0.68, "B3LYP-D4_bonds_to_the_centre_Å": {"O": [1.605, 1.613], "OH": [1.678, 1.679]}, "ωB97M-V_chemical_potential_less_that_with_no_outer_waters_kJ_per_mol": -88.7}, {"hydrogen_bonds_given_to_the_outer_waters": 2, "hydrogen_bonds_taken_from_them": 8, "ωB97M-V_charge_on_them_e": -0.65, "B3LYP-D4_bonds_to_the_centre_Å": {"O": [1.605, 1.615], "OH": [1.678, 1.683]}, "ωB97M-V_chemical_potential_less_that_with_no_outer_waters_kJ_per_mol": -84.2}, {"hydrogen_bonds_given_to_the_outer_waters": 2, "hydrogen_bonds_taken_from_them": 8, "ωB97M-V_charge_on_them_e": -0.67, "B3LYP-D4_bonds_to_the_centre_Å": {"O": [1.61, 1.61], "OH": [1.667, 1.688]}, "ωB97M-V_chemical_potential_less_that_with_no_outer_waters_kJ_per_mol": -87.5}]}, {"species": "C₃H₄O₄", "spin": "singlet", "the_ligands'_movable_protons_are_on": {"carboxyl O": 2}, "most_positive_proton": {"on": "O", "ωB97M-V_charge_e": 0.434, "B3LYP-D4_bond_length_Å": 0.977}, "ωB97M-V_most_negative_donor's_charge_e": -0.59, "ωB97M-V_levels_eV": {"highest filled": -10.992, "lowest empty": 0.852}, "ωB97M-V_dipole_D": 4.01, "ωB97M-V_SMD_solvation_energy_kJ_per_mol": -56.5, "CCSD_T1_diagnostic": 0.0157, "B3LYP-D4_zero_point_energy_kJ_per_mol": 200.4, "symmetry_number": 1, "searched": {"relaxations by the learned potential": 352, "constitutions ranked by DFT": 2, "forms that DFT began to relax": 8}, "other_forms": [{"form": "C₃H₄O₄", "spin": "singlet", "the_ligands'_movable_protons_are_on": {"carboxyl O": 2}, "conformation": "closed by a hydrogen bond from an acidic OH to another of its oxygens", "free_energy_above_it_with_no_outer_waters_kJ_per_mol": {"ωB97M-V": -3.6, "PBE0-D3(BJ)": -7.9, "r²SCAN-D4": -8.0, "LC-ωPBE-D3(BJ)": -5.3}}], "forms_compared_with_outer_waters": {"about": "Each is from its own search, and as DFT left it. Their free energies are by ωB97M-V and the learned potential's vibrations, and are unsure by about 10 kJ/mol. ", "forms": [{"form": "C₃H₄O₄", "spin": "singlet", "the_ligands'_movable_protons_are_on": {"carboxyl O": 2}, "free_energy_kJ_per_mol": 0}, {"form": "C₃H₄O₄", "spin": "singlet", "the_ligands'_movable_protons_are_on": {"carboxyl O": 2}, "conformation": "closed by a hydrogen bond from an acidic OH to another of its oxygens", "free_energy_kJ_per_mol": 7}]}, "its_clusters_with_outer_waters": [{"hydrogen_bonds_given_to_the_outer_waters": 2, "hydrogen_bonds_taken_from_them": 4, "ωB97M-V_charge_on_them_e": 0.11, "ωB97M-V_chemical_potential_less_that_with_no_outer_waters_kJ_per_mol": 4.6}, {"hydrogen_bonds_given_to_the_outer_waters": 2, "hydrogen_bonds_taken_from_them": 5, "ωB97M-V_charge_on_them_e": 0.05, "ωB97M-V_chemical_potential_less_that_with_no_outer_waters_kJ_per_mol": -3.6}, {"hydrogen_bonds_given_to_the_outer_waters": 2, "hydrogen_bonds_taken_from_them": 3, "ωB97M-V_charge_on_them_e": 0.13, "ωB97M-V_chemical_potential_less_that_with_no_outer_waters_kJ_per_mol": 4.9}]}, {"species": "[Si(C₃H₂O₄)(OH)₄]²⁻", "spin": "singlet", "coordination_number": 5, "shape": "trigonal bipyramidal", "opposite_each_other": ["OH and carboxyl O of C₃H₂O₄"], "bonds_to_the_centre": [{"donor": "carboxyl O of C₃H₂O₄", "B3LYP-D4_lengths_Å": [2.042], "ωB97M-V_bond_orders": [0.33]}, {"donor": "OH", "B3LYP-D4_lengths_Å": [1.664, 1.666, 1.677, 1.719], "ωB97M-V_bond_orders": [0.72, 0.72, 0.68, 0.61]}], "ωB97M-V_charges_e": {"Si": 1.87, "C₃H₂O₄": -1.61, "OH, on average": -0.56}, "most_positive_proton": {"on": "O", "ωB97M-V_charge_e": 0.402, "B3LYP-D4_bond_length_Å": 0.968}, "ωB97M-V_levels_eV": {"highest filled": -9.514, "lowest empty": 0.88}, "ωB97M-V_dipole_D": 7.03, "ωB97M-V_SMD_solvation_energy_kJ_per_mol": -791.7, "CCSD_T1_diagnostic": 0.0156, "B3LYP-D4_zero_point_energy_kJ_per_mol": 295.2, "symmetry_number": 3, "searched": {"relaxations by the learned potential": 660, "constitutions ranked by DFT": 34, "forms that DFT began to relax": 11}, "other_forms": [{"form": "[SiO(C₃H₂O₄)(OH)₂]²⁻", "spin": "singlet", "shape": "tetrahedral", "donors": {"carboxyl O of C₃H₂O₄": 1, "OH": 2, "O": 1}, "free_energy_above_it_with_no_outer_waters_kJ_per_mol": {"ωB97M-V": 27.2, "PBE0-D3(BJ)": 22.7, "r²SCAN-D4": 28.0, "LC-ωPBE-D3(BJ)": 23.0}}], "B3LYP-D4_harmonic_wavenumbers_cm⁻¹": "26 54 70 88 119 141 170 202 222 257 344 350 392 401 405 419 434 482 579 629 665 706 709 732 749 809 842 858 905 920 953 971 985 1118 1166 1176 1264 1361 1410 1461 1569 1589 3068 3136 3390 3407 3813 3832", "B3LYP-D4_atoms_Å": "Si 0.000 0.000 0.000; O 1.434 1.003 -1.052; C 2.162 1.977 -0.643; O 1.761 2.864 0.145; C 3.596 1.971 -1.122; C 4.456 0.930 -0.370; O 5.699 1.005 -0.541; O 3.876 0.071 0.356; H 4.056 2.961 -1.001; H 3.630 1.704 -2.190; O 1.279 -0.791 0.711; O -0.488 -0.397 -1.554; O -0.469 1.448 0.677; O -1.235 -0.952 0.723; H 0.203 2.159 0.554; H 2.181 -0.441 0.516; H -1.230 -0.936 1.689; H -1.248 -0.997 -1.544", "its_clusters_with_outer_waters": [{"hydrogen_bonds_given_to_the_outer_waters": 2, "hydrogen_bonds_taken_from_them": 8, "ωB97M-V_charge_on_them_e": -0.44, "B3LYP-D4_bonds_to_the_centre_Å": {"carboxyl O of C₃H₂O₄": [1.96], "OH": [1.67, 1.674, 1.683, 1.717]}, "ωB97M-V_chemical_potential_less_that_with_no_outer_waters_kJ_per_mol": -3.0}], "the_first_cluster's_B3LYP-D4_atoms_Å": "Si 0.000 0.000 0.000; O 1.309 0.998 -1.065; C 2.025 2.013 -0.733; O 1.646 2.904 0.055; C 3.401 2.049 -1.357; C 4.293 0.882 -0.912; O 5.438 0.829 -1.446; O 3.869 0.063 -0.051; H 3.915 2.990 -1.119; H 3.302 1.987 -2.452; O 1.315 -0.758 0.707; O -0.525 -0.509 -1.501; O -0.523 1.465 0.642; O -1.162 -0.941 0.845; H 0.117 2.204 0.488; H 2.200 -0.449 0.408; H -1.077 -0.952 1.822; H -1.035 -1.349 -1.469; O 5.870 1.373 -4.138; H 5.672 1.282 -3.178; H 6.350 0.543 -4.347; O -3.217 2.011 -0.076; H -3.537 1.085 -0.003; H -2.268 1.931 0.151; O -1.498 1.795 3.164; H -1.174 1.693 2.233; H -2.437 2.018 3.076; O -1.043 -0.859 3.664; H -1.274 0.101 3.623; H -1.823 -1.290 4.046; O 2.909 -3.389 -1.950; H 3.676 -3.091 -1.388; H 3.217 -4.171 -2.432; O 0.913 -3.459 -0.034; H 1.603 -3.551 -0.731; H 1.065 -2.554 0.320; O -1.427 -3.151 -1.464; H -2.166 -3.285 -0.852; H -0.616 -3.339 -0.925; O 6.982 -1.346 -1.696; H 6.446 -0.523 -1.523; H 7.802 -1.233 -1.191; O 1.440 -1.403 -3.323; H 0.797 -1.057 -2.666; H 1.961 -2.078 -2.840; O 4.827 -2.484 -0.294; H 5.667 -2.314 -0.770; H 4.488 -1.568 -0.128; O -3.749 -0.749 0.188; H -4.263 -0.969 0.979; H -2.795 -0.862 0.459; O 7.218 -1.120 -4.436; H 7.220 -1.258 -3.458; H 8.151 -1.015 -4.676"}], "notes_on_the_results": {"doubts": ["[Si(C₃H₂O₄)(OH)₄]²⁻: Other clusters with outer waters were dropped as DFT relaxed them (in 2 attempts, a ligand came off the centre), so any that lasted may be untypical."]}, "run_times": ["a search by a learned potential (OrbMol-v2, with a cheap continuum), with single points by B3LYP-D4 in C-PCM water in PySCF, 3 runs (3 to 13 atoms): 18 to 197 s each on 8 vCPUs (AMD EPYC, Intel Xeon).", "relaxation of the likeliest forms by B3LYP-D4 in C-PCM water, in PySCF, 5 runs (3 to 13 atoms): 17 to 144 s each on 4 vCPUs (AMD EPYC).", "a search by a learned potential (OrbMol-v2, with a cheap continuum), with single points and forces by B3LYP-D4 in C-PCM water in PySCF, 2 runs (11 to 13 atoms): 115 to 156 s each on 8 vCPUs (AMD EPYC).", "vibrations by B3LYP-D4 in C-PCM water, in PySCF, 4 runs (3 to 11 atoms): 5 to 209 s each on 4 vCPUs (AMD EPYC).", "def2-TZVPD single points in PySCF, in four functionals in SMD water, and in ωB97M-V also in C-PCM and a vacuum, 11 runs (3 to 18 atoms): 11 to 474 s each on 4 vCPUs (AMD EPYC, Intel Xeon).", "a search for forms with more bound waters by a learned potential (OrbMol-v2, with a cheap continuum), with single points by B3LYP-D4 in C-PCM water in PySCF, 2 runs (13 to 21 atoms): 33 to 55 s each on 8 vCPUs (AMD EPYC, Intel Xeon).", "a search of outer waters by a learned potential (OrbMol-v2, with a cheap continuum), 10 runs (43 to 54 atoms): 693 to 1,184 s each on 32 vCPUs (AMD EPYC, Intel Xeon).", "relaxation with outer waters by B3LYP-D4 in C-PCM water, in PySCF, 10 runs (43 to 54 atoms): 398 to 1,683 s each on 16 vCPUs (AMD EPYC, Intel Xeon).", "vibrations with outer waters by B3LYP-D4 in C-PCM water, in PySCF, 8 runs (43 to 54 atoms): 1,513 to 2,529 s each on 32 vCPUs (AMD EPYC).", "def2-TZVPD single points in PySCF, in three functionals in SMD water, 9 runs (43 to 47 atoms): 539 to 1,094 s each on 16 vCPUs (AMD EPYC, Intel Xeon).", "a search by a learned potential (OrbMol-v2, with a cheap continuum), with single points by B3LYP-D4 in C-PCM water in PySCF (21 atoms): 204 s on 16 vCPUs (Intel Xeon).", "relaxation of the likeliest forms by B3LYP-D4 in C-PCM water, in PySCF, 2 runs (18 atoms): 239 to 335 s each on 8 vCPUs (AMD EPYC).", "a search by a learned potential (OrbMol-v2, with a cheap continuum), with single points and forces by B3LYP-D4 in C-PCM water in PySCF, 2 runs (21 atoms): 211 to 423 s each on 16 vCPUs (AMD EPYC, Intel Xeon).", "vibrations by B3LYP-D4 in C-PCM water, in PySCF, 2 runs (15 to 18 atoms): 210 to 302 s each on 16 vCPUs (AMD EPYC, Intel Xeon).", "def2-TZVPD single points in PySCF, in three functionals in SMD water (54 atoms): 1,031 s on 32 vCPUs (AMD EPYC)."]}